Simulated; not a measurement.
{"material": "amorphous SiO₂/largely crystalline HfO₂ with an oxide layer of 75% Ca and 25% Sr", "family": "dipole layers between amorphous silica and largely crystalline hafnia", "design": {"dopant": "Sr", "codopant": "Ca", "share": 75}, "added_cations_1e14_per_cm2": {"Ca": 5.44, "Sr": 1.81}, "method": "Learned potentials made this structure. NEP89 quenched the two films, and PET-MAD relaxed them, and then, with every mass set to 25 u, melted the middle of the stack at 5000 K, held it at 3200 K for 4.5 ps, cooled it to 1400 K in 9 ps and then to 100 K, and relaxed it. r²SCAN at 500 eV (PAW, Γ point, dipole correction) then relaxed it for up to 12 steps, towards 0.12 eV/Å. Atoms tagged 0 stayed where the potentials put them, and those tagged 2 moved as one body. The undoped stacks' and crystalline oxides' values were calculated beforehand in the DFT code, with the same PAW files. A threshold shift is the vacuum step of a blank, which is the same stack with a layer of HfO₂, less this stack's.", "check_against_measurements": "This method missed its check: for six elements, differences between mean shifts were 0.32 V off, where 0.25 was allowed and predicting no change gives 0.44. That supports a large change's direction, and not its size. The other quantities are unchecked. No measured shift was compared for Ca. Measured with Sr alone, in other stacks: the most negative of five caps of unknown dose (Kirsch et al., Applied Physics Letters, 2008), whose shifts were 0.25 to 0.6 V in size (Sivasubramani et al., VLSI Symposium 2007).", "limits": "There is no silicon channel, gate metal or fixed charge, and the layer was put at the interface by hand. The potentials have no explicit long-range electrostatics. PET-MAD's energies favour large dipoles more than r²SCAN's do, so it probably exaggerates differences between layers. The slab's free faces can set its gap. The melt's height is fixed by an assumed volume for each oxide, which the added thickness mostly repeats.", "note": "This is one small glass. Its step scatters from glass to glass by 0.6 to 1.2 V, depending on the layer, so only the mean of many is a prediction. A state's shares are as the DFT code divides it among the atoms, and another division would give other shares.", "zero_of_the_shifts": "The blank only adds HfO₂ to HfO₂, which should shift nothing, yet its vacuum step lies 0.26 ± 0.05 V from that of the stack with no layer, for an unknown cause. So the zero of these shifts is unsure by about that much, and those from the blank were mostly more negative than the measured ones.", "threshold_shift_of_all_cells_V": {"mean": -0.994, "standard_error": 0.088, "cells": 128, "mean_from_the_stack_with_no_layer": -0.729}, "r2SCAN": {"vacuum_step_hafnia_less_silica_eV": -2.676, "slab_gap_eV": 2.756, "highest_filled_state_shares": {"O": 0.93, "Si": 0.05, "Hf": 0.0, "Ca": 0.02, "Sr": 0.0}, "lowest_empty_state_shares": {"O": 0.4, "Si": 0.0, "Hf": 0.6, "Ca": 0.0, "Sr": 0.0}, "threshold_shift_V": 0.78, "largest_force_left_eV_per_angstrom": 0.105, "dopants": {"Ca": {"effective_coordination_number": 4.81, "oxygen_bond_angstrom": 2.35, "share_of_its_oxygens_on_Si": 0.79, "share_of_its_oxygens_on_Hf": 0.33}, "Sr": {"effective_coordination_number": 4.33, "oxygen_bond_angstrom": 2.522, "share_of_its_oxygens_on_Si": 1.0, "share_of_its_oxygens_on_Hf": 0.12}}, "Si_O_Si_bridges": 38, "oxygens_on_one_Si": 20, "O_O_bonds": 0}, "structure_from_the_learned_potentials": {"cell_angstrom": [10.5, 10.5, 29.0], "elements": "O O O O Si Si O Si Si Si Si O O Si O O O O Si O O O Si O O O Si Si O Si Si Si Si O O O O Si O O O Si O Si O O O O Si O O O O O O Si Si O Si O O O O O Si O O O O Si O O Hf O O O O O O O O O O O O O O Hf O Hf O Hf O O Hf O O O O O Hf Hf O Hf O O O O O Hf O Hf Hf Hf O Hf O Hf O Hf O O O O O O Hf Hf Hf O Hf O O O Hf Hf Hf O O O O Hf Hf O Ca Ca O O Ca Sr Ca Ca O O O O Ca Sr O O", "tags": "1110011010111111010010010010010001010111011110111000001101001110101001011121111211222112221122121211212122222221122212121212111222121121211211121111111111111111", "positions_angstrom": [[8.911, 1.891, 13.897], [0.303, 6.48, 14.304], [2.374, 3.981, 11.022], [1.158, 9.436, 7.44], [10.282, 9.322, 8.246], [4.492, 1.974, 12.958], [1.518, 9.558, 12.756], [3.871, 9.848, 6.754], [1.799, 2.611, 13.803], [7.702, 5.45, 6.706], [3.942, 0.149, 9.614], [4.614, 5.113, 12.099], [0.565, 5.901, 11.042], [3.623, 4.414, 16.244], [6.86, 8.09, 11.094], [1.271, 1.79, 15.087], [6.388, 6.367, 6.506], [2.702, 0.287, 10.616], [8.786, 3.986, 9.099], [4.925, 8.612, 6.584], [10.421, 4.16, 9.336], [4.45, 1.598, 9.076], [5.206, 7.167, 7.267], [8.979, 9.27, 12.307], [5.641, 7.363, 8.832], [8.546, 9.056, 5.666], [4.051, 6.616, 12.512], [4.771, 2.083, 7.562], [7.656, 3.997, 5.971], [1.217, 4.801, 10.078], [1.164, 9.407, 5.828], [3.706, 4.853, 8.162], [9.131, 0.048, 6.069], [4.606, 4.588, 9.532], [3.899, 6.18, 7.227], [8.241, 3.613, 10.591], [9.299, 10.493, 7.699], [8.591, 2.867, 15.14], [8.766, 8.904, 15.576], [6.119, 4.049, 18.5], [9.624, 7.906, 7.786], [7.754, 8.235, 12.466], [2.5, 6.401, 12.956], [7.223, 8.657, 15.197], [5.194, 9.776, 10.197], [0.422, 7.996, 5.42], [3.77, 0.508, 12.928], [4.627, 2.648, 11.478], [4.009, 4.077, 10.966], [3.931, 3.467, 7.33], [6.352, 2.299, 7.43], [4.395, 0.877, 6.519], [0.125, 0.099, 5.362], [2.744, 9.601, 5.569], [4.863, 7.063, 13.785], [2.316, 0.29, 12.186], [9.46, 7.758, 6.15], [8.152, 6.718, 12.877], [7.792, 2.586, 6.776], [8.871, 6.288, 5.93], [3.425, 2.864, 13.858], [6.844, 8.984, 13.649], [8.499, 4.411, 14.629], [8.246, 1.367, 5.787], [5.478, 8.15, 10.282], [8.867, 2.793, 7.988], [1.443, 1.669, 12.524], [2.251, 5.004, 8.861], [7.91, 5.144, 8.311], [1.634, 5.663, 14.116], [3.472, 9.816, 8.342], [10.5, 9.386, 9.794], [1.05, 2.383, 17.059], [0.412, 2.411, 19.185], [1.519, 9.502, 23.635], [3.2, 7.816, 17.898], [0.449, 6.01, 19.752], [5.652, 6.041, 19.984], [5.69, 9.539, 19.452], [6.761, 6.004, 23.637], [3.161, 9.466, 19.963], [5.043, 4.715, 15.635], [1.833, 7.752, 21.818], [9.576, 9.507, 23.585], [9.573, 6.011, 23.592], [9.646, 2.651, 16.425], [8.478, 2.529, 19.893], [5.614, 0.754, 23.206], [4.364, 4.262, 21.625], [8.206, 6.008, 22.116], [5.815, 1.447, 18.186], [4.55, 7.774, 19.502], [4.363, 0.755, 21.62], [7.089, 4.256, 21.822], [7.114, 5.923, 18.579], [7.088, 0.756, 21.821], [3.101, 6.048, 19.957], [4.319, 6.014, 23.583], [8.445, 6.03, 20.053], [3.048, 2.953, 16.579], [5.618, 4.256, 23.209], [4.391, 0.719, 19.366], [7.088, 7.756, 21.824], [4.444, 4.383, 19.537], [1.837, 0.754, 21.818], [9.616, 0.756, 21.631], [9.575, 2.506, 23.586], [6.762, 9.506, 23.638], [1.834, 4.258, 21.812], [2.951, 9.504, 22.102], [4.32, 9.507, 23.575], [9.8, 0.687, 19.432], [1.89, 9.459, 18.289], [0.371, 0.754, 23.212], [9.615, 4.258, 21.632], [5.613, 7.755, 23.21], [0.613, 0.43, 17.626], [0.372, 4.255, 23.213], [5.901, 7.498, 17.989], [0.369, 7.753, 23.216], [0.474, 9.496, 19.76], [1.518, 6.001, 23.636], [8.435, 9.412, 19.938], [1.518, 2.508, 23.629], [3.644, 5.12, 17.758], [3.314, 0.315, 17.755], [7.51, 2.557, 17.968], [2.954, 6.006, 22.104], [8.204, 9.506, 22.114], [4.321, 2.507, 23.574], [9.939, 4.212, 19.446], [6.762, 2.506, 23.633], [8.331, 0.596, 18.032], [0.655, 7.745, 17.835], [8.206, 2.506, 22.112], [9.802, 7.76, 19.531], [2.953, 2.507, 22.1], [8.552, 4.506, 17.985], [3.573, 2.559, 19.883], [9.616, 7.753, 21.632], [0.879, 4.429, 17.777], [1.843, 6.129, 18.278], [7.207, 9.337, 18.132], [4.363, 7.754, 21.622], [5.211, 1.304, 15.873], [0.363, 8.135, 11.457], [8.4, 7.609, 18.047], [5.906, 1.833, 13.64], [6.454, 5.373, 13.978], [10.23, 10.33, 14.3], [9.198, 6.585, 15.766], [9.493, 4.956, 12.467], [2.524, 5.503, 15.534], [6.946, 7.066, 15.535], [7.202, 2.487, 15.989], [4.229, 7.518, 11.154], [4.698, 7.193, 16.0], [7.708, 1.403, 11.853], [1.154, 4.116, 13.705], [6.284, 9.584, 16.225]]}, "structure_after_r2SCAN": {"cell_angstrom": [10.5, 10.5, 29.0], "elements": "O O O O Si Si O Si Si Si Si O O Si O O O O Si O O O Si O O O Si Si O Si Si Si Si O O O O Si O O O Si O Si O O O O Si O O O O O O Si Si O Si O O O O O Si O O O O Si O O Hf O O O O O O O O O O O O O O Hf O Hf O Hf O O Hf O O O O O Hf Hf O Hf O O O O O Hf O Hf Hf Hf O Hf O Hf O Hf O O O O O O Hf Hf Hf O Hf O O O Hf Hf Hf O O O O Hf Hf O Ca Ca O O Ca Sr Ca Ca O O O O Ca Sr O O", "tags": "1110011010111111010010010010010001010111011110111000001101001110101001011121111211222112221122121211212122222221122212121212111222121121211211121111111111111111", "positions_angstrom": [[8.932, 2.085, 13.74], [0.339, 6.62, 14.148], [2.422, 4.03, 11.031], [1.158, 9.436, 7.44], [10.282, 9.322, 8.246], [4.531, 2.07, 12.9], [1.581, 9.619, 12.8], [3.871, 9.848, 6.754], [1.825, 2.723, 13.679], [7.702, 5.45, 6.706], [3.967, 0.148, 9.595], [4.671, 5.199, 12.051], [0.589, 5.94, 11.016], [3.641, 4.595, 16.105], [6.89, 8.109, 11.045], [1.298, 1.933, 14.98], [6.388, 6.367, 6.506], [2.746, 0.257, 10.619], [8.786, 3.986, 9.099], [4.925, 8.612, 6.584], [10.419, 4.123, 9.416], [4.45, 1.598, 9.076], [5.206, 7.167, 7.267], [9.011, 9.374, 12.215], [5.641, 7.363, 8.832], [8.546, 9.056, 5.666], [4.087, 6.708, 12.422], [4.771, 2.083, 7.562], [7.656, 3.997, 5.971], [1.236, 4.812, 10.084], [1.164, 9.407, 5.828], [3.706, 4.853, 8.162], [9.131, 0.048, 6.069], [4.636, 4.63, 9.506], [3.899, 6.18, 7.227], [8.203, 3.647, 10.581], [9.299, 10.493, 7.699], [8.622, 3.046, 14.992], [8.841, 9.019, 15.418], [6.165, 4.272, 18.376], [9.624, 7.906, 7.786], [7.801, 8.332, 12.386], [2.537, 6.484, 12.823], [7.286, 8.803, 15.092], [5.257, 9.822, 10.158], [0.422, 7.996, 5.42], [3.816, 0.601, 12.924], [4.694, 2.719, 11.422], [4.053, 4.143, 10.94], [3.931, 3.467, 7.33], [6.352, 2.299, 7.43], [4.395, 0.877, 6.519], [0.125, 0.099, 5.362], [2.744, 9.601, 5.569], [4.892, 7.195, 13.683], [2.369, 0.334, 12.18], [9.46, 7.758, 6.15], [8.211, 6.832, 12.843], [7.792, 2.586, 6.776], [8.871, 6.288, 5.93], [3.449, 2.989, 13.749], [6.874, 9.097, 13.55], [8.522, 4.588, 14.498], [8.246, 1.367, 5.787], [5.515, 8.198, 10.23], [8.867, 2.793, 7.988], [1.49, 1.728, 12.437], [2.251, 5.004, 8.861], [7.91, 5.144, 8.311], [1.644, 5.769, 13.964], [3.472, 9.816, 8.342], [10.528, 9.376, 9.79], [1.074, 2.614, 16.912], [0.457, 2.668, 19.061], [1.576, 9.743, 23.473], [3.235, 8.032, 17.732], [0.496, 6.25, 19.604], [5.692, 6.283, 19.819], [5.722, 9.779, 19.33], [6.818, 6.245, 23.476], [3.188, 9.702, 19.805], [5.067, 4.889, 15.513], [1.89, 7.993, 21.656], [9.634, 9.748, 23.424], [9.63, 6.252, 23.431], [9.678, 2.86, 16.274], [8.526, 2.782, 19.728], [5.671, 0.995, 23.045], [4.421, 4.502, 21.463], [8.263, 6.249, 21.954], [5.872, 1.666, 18.056], [4.58, 8.012, 19.337], [4.42, 0.996, 21.458], [7.146, 4.497, 21.66], [7.148, 6.168, 18.413], [7.145, 0.997, 21.66], [3.145, 6.282, 19.797], [4.376, 6.255, 23.421], [8.489, 6.248, 19.887], [3.068, 3.142, 16.466], [5.674, 4.497, 23.048], [4.429, 0.951, 19.199], [7.144, 7.997, 21.663], [4.489, 4.622, 19.378], [1.894, 0.995, 21.656], [9.673, 0.997, 21.47], [9.632, 2.747, 23.425], [6.819, 9.747, 23.476], [1.891, 4.499, 21.651], [3.008, 9.745, 21.94], [4.377, 9.748, 23.413], [9.858, 0.932, 19.273], [1.928, 9.683, 18.137], [0.428, 0.995, 23.051], [9.672, 4.499, 21.471], [5.67, 7.996, 23.049], [0.666, 0.68, 17.524], [0.429, 4.496, 23.052], [5.93, 7.756, 17.854], [0.426, 7.994, 23.054], [0.521, 9.731, 19.618], [1.575, 6.242, 23.474], [8.488, 9.657, 19.796], [1.575, 2.749, 23.467], [3.664, 5.328, 17.608], [3.398, 0.494, 17.579], [7.549, 2.795, 17.807], [3.011, 6.247, 21.943], [8.261, 9.747, 21.952], [4.378, 2.748, 23.412], [9.964, 4.465, 19.272], [6.819, 2.746, 23.472], [8.379, 0.831, 17.89], [0.692, 7.981, 17.701], [8.263, 2.746, 21.951], [9.849, 8.001, 19.371], [3.01, 2.748, 21.938], [8.585, 4.76, 17.795], [3.625, 2.795, 19.731], [9.673, 7.994, 21.47], [0.886, 4.667, 17.617], [1.868, 6.352, 18.122], [7.243, 9.581, 18.016], [4.42, 7.995, 21.46], [5.258, 1.448, 15.764], [0.427, 8.176, 11.472], [8.43, 7.862, 17.922], [5.94, 1.945, 13.59], [6.479, 5.525, 13.873], [10.211, 10.518, 14.135], [9.219, 6.674, 15.569], [9.452, 4.997, 12.314], [2.53, 5.64, 15.387], [6.968, 7.226, 15.474], [7.238, 2.68, 15.844], [4.235, 7.599, 11.073], [4.715, 7.371, 15.87], [7.674, 1.476, 11.736], [1.163, 4.22, 13.583], [6.386, 9.79, 16.097]]}, "run_times": ["melt and quench of 2 cells with the learned potential PET-MAD, 64 runs (160 atoms): 1,913 to 5,039 s each on 4 vCPUs (AMD EPYC, Intel Xeon).", "r²SCAN relaxation, 128 runs (160 atoms): 140 to 830 s each on 16 vCPUs (AMD EPYC, Intel Xeon).", "HSE06 single point, 4 runs (160 atoms): 437 to 638 s each on 16 vCPUs (AMD EPYC)."]}